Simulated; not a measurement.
{"formula": "K3Na(SeO4)2", "space_group": "P-3m1", "property": "effective masses", "method": {"name": "r²SCAN without spin–orbit coupling or phonons, as the bare bands' conductivity masses, averaged over each edge's carriers at 300 K", "program": "The DFT code and BoltzTraP2 26.3.1", "known_error": "We have no test on bands as narrow as its holes', whose masses depend strongly on the functional, and whose real carriers often hop as small polarons, while in our tests the electrons' masses of 12 semiconductors were 8% off HSE06's."}, "notes": ["A carrier's mass is the harmonic mean over directions.", "The distance to the next band is the least at one k-point, among the states within 0.1 eV of the edge.", "The remaining notes are on the crystal's structure and ground state.", "A measured crystal that otherwise matches it is reported with a distortion to a lower symmetry, which the calculated one lacks.", "The gap in r²SCAN is typically 20 to 30% too narrow, by our tests."], "values": {"electron_mass_mₑ": 0.58, "electron_masses_by_direction_mₑ": {"in the ab plane": 0.56, "along c": 0.61}, "electron_density_of_states_mass_mₑ": 0.57, "effective_density_of_conduction_states_at_300_K_per_cm3": 1.1e+19, "conduction_bottom_at": "Γ", "distance_to_the_next_conduction_band_eV": 1.14, "hole_mass_mₑ": 7.7, "hole_masses_by_direction_mₑ": {"in the ab plane": 7.1, "along c": 9.2}, "hole_density_of_states_mass_mₑ": 21, "effective_density_of_valence_states_at_300_K_per_cm3": 2.4e+21, "valence_top_at": "Γ", "distance_to_the_next_valence_band_eV": 0.0}, "structure": {"cell": {"a": 5.84, "c": 7.478}, "sites": [["K", "1a", 0, 0, 0], ["K", "2d", "1/3", "2/3", 0.3373], ["Na", "1b", 0, 0, 0.5], ["Se", "2d", "1/3", "2/3", 0.778], ["O", "2d", "1/3", "2/3", 0.9956], ["O", "6i", 0.181, 0.819, 0.698]], "relaxed_in": "r²SCAN", "starting_structure": "a calculated one from the Materials Project"}, "ground_state": {"method": "r²SCAN", "program": "dft", "energy_above_hull_meV_per_atom": 0, "magnetic_order": "none"}, "run_times": {"this_property": ["r²SCAN single point with band energies (14 atoms, 48 k-points, bands at 38 k-points): 11 s on 4 vCPUs (AMD EPYC).", "r²SCAN single point with band energies, 4 runs (14 atoms, 48 k-points): from 9 s (bands at 151 k-points) to 11 s (bands at 320 k-points) on 16 vCPUs (AMD EPYC), summing to 39 s.", "BoltzTraP2, band interpolation and Boltzmann transport (14 atoms, 7 bands, 382 irreducible k-points): 5 s on 4 vCPUs (Intel Xeon).", "Together these used 11 vCPU-minutes."]}}